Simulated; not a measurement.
{"formula": "CsBaMn2I8", "space_group": "P-3", "property": "electric field gradients and quadrupole couplings", "method": {"name": "r²SCAN+U+rVV10 (U = 1.7 eV on Mn)", "program": "dft", "known_error": "In our tests on 74 crystals, none a known magnet or with a U, 83 quadrupole couplings lay typically 10% from the measured ones, but small ones can be far off, and in four salts with nearly degenerate d orbitals Fe's Mössbauer splittings were mostly 1.6 to 3 times too large."}, "notes": ["The gradients are for atoms at rest. Vzz is the tensor's principal value of largest size. A coupling is the size of eQVzz/h, for the isotope's tabulated quadrupole moment Q (Stone, IAEA, INDC(NDS)-0833, 2021). A site's number counts its element's sites in the structure's order.", "Spin–orbit coupling is left out, which can move the gradients at and beside I. In our tests it moved some heavy elements' by next to nothing, and Bi's in Bi₂Se₃ by over half.", "The gradients are those of the magnetic state, whose order, uneven filling of the orbitals or slight distortion can give a site a gradient or an asymmetry that the structure's symmetry forbids. Where it makes a site's atoms differ, the largest is given. An NQR line leaves out the hyperfine field of that order, which would split it.", "The remaining notes are on the crystal's structure and ground state.", "r²SCAN+U+rVV10 can choose the wrong magnetic order, or give one to a crystal that really has none."], "caution": "Some of these results are doubtful; see the notes after them.", "values": {"sites": {"Cs": {"Vzz_1e21_V_per_m2": 0.43, "asymmetry": 0.0, "isotope": "133Cs", "quadrupole_coupling_size_MHz": 0.036, "highest_NQR_line_MHz": 0.008}, "Ba": {"Vzz_1e21_V_per_m2": -6.02, "asymmetry": 0.0, "isotope": "137Ba", "quadrupole_coupling_size_MHz": 34.4, "highest_NQR_line_MHz": 17.2}, "Mn": {"Vzz_1e21_V_per_m2": -1.12, "asymmetry": 0.0, "isotope": "55Mn", "quadrupole_coupling_size_MHz": 8.9, "highest_NQR_line_MHz": 2.67}, "I1": {"Vzz_1e21_V_per_m2": 7.58, "asymmetry": 0.0, "Vzz_axis": "along c (towards a neighbouring Mn)", "isotope": "127I", "quadrupole_coupling_size_MHz": 126, "highest_NQR_line_MHz": 37.8}, "I2": {"Vzz_1e21_V_per_m2": 23.0, "asymmetry": 0.32, "Vzz_axis": "towards a neighbouring Mn", "isotope": "127I", "quadrupole_coupling_size_MHz": 383, "highest_NQR_line_MHz": 113}}}, "structure": {"cell": {"a": 7.417, "c": 11.46}, "sites": [["Cs", "1a", 0, 0, 0], ["Ba", "1b", 0, 0, 0.5], ["Mn", "2d", "1/3", "2/3", 0.2284], ["I", "2d", "1/3", "2/3", -0.0038], ["I", "6g", 0.0205, 0.3541, 0.6979]], "relaxed_in": "r²SCAN+U+rVV10 (U = 1.7 eV on Mn)", "starting_structure": "a calculated one from the Alexandria database"}, "ground_state": {"method": "r²SCAN+U+rVV10", "program": "dft", "energy_above_hull_meV_per_atom": 129, "magnetic_order": "ferromagnetic", "kind_of_order_is_decided_in_this_method": false}, "notes_on_the_results": {"notes": ["By Löwdin's projections, I1's p orbital along the axis of Vzz holds 1.77 electrons, and the two across it 1.81 each on average; I2's p orbital along the axis of Vzz holds 1.73 electrons, and the two across it 1.85 each on average. These counts move charge from anions to cations, so they compare only between sites with like neighbours, and to about 0.03 electron. In our tests an imbalance of under 0.2 electron followed the gradient poorly.", "At Cs, Ba and Mn, a coarser mesh of k-points may change the gradient by up to a quarter, or by 0.04 × 10²¹ V/m² where it is small.", "The remaining notes are on the crystal's structure and ground state.", "The magnetic order is undecided, since the lowest states are too close to rank with confidence.", "The Mn ions lie on a symmetry axis and, by a rough count from the net moment, may have their d level partly filled. Uniform strains that split it led to no clearly lower state, but no run started from a Jahn–Teller distortion that alternates from ion to ion. So r²SCAN+U+rVV10 could have missed a gap that needs such a distortion, or an order of the orbitals or charges.", "The electrons with a U may settle in several states, and this is the lowest that a search found in this cell.", "The ground state's Fermi level lies about 0.2 eV below a gap of about 3.3 eV, with 1 hole between them for every 12 atoms.", "The crystal comes out as a metal with its U, which suits insulators: a U favours moments, and an order of charges or orbitals that would open a gap can be missed."]}, "run_times": {"this_property": ["r²SCAN+U+rVV10 single point with electric field gradients, 2 runs (12 atoms, spin-polarised): 1.9 min (192 k-points) and 2.1 min (375 k-points) on 16 vCPUs (Intel Xeon).", "r²SCAN+U+rVV10 single point (12 atoms, 192 k-points, spin-polarised): 2.0 min on 16 vCPUs (Intel Xeon).", "Together these used 97 vCPU-minutes."]}}